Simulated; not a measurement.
{"formula": "MnPd3", "space_group": "I4/mmm", "property": "dilute substitutional solute", "of": {"solute": "Fe"}, "method": {"name": "r²SCAN supercell, relaxed in a fixed cell and corrected for its strain", "program": "dft", "known_error": "In pure non-magnetic metals, plain r²SCAN missed 22 measured heats of solution by 0.13 eV on average and up to 0.5, 32 changes of volume by 0.6 Å³ and up to 3.8, with transition metals' the worst, and 18 bindings with a vacancy by 0.07 eV and up to 0.2, and all three heats at saturation were 0.3 to 0.7 eV too high; no compound was checked; no magnet was checked in this functional."}, "notes": ["One atom of Fe took the place of one of Mn or Pd in an antiferromagnetic supercell of 80 atoms that repeats every 8.7 Å, and the atoms were relaxed in the fixed cell. Each of four unlike sites was calculated.", "An element's sites are numbered in the order in which the structure lists them.", "The remaining notes are on the crystal's structure and ground state.", "r²SCAN can give a metal moments that are too large, or that the real one lacks, and can choose the wrong order."], "values": {"replaces": "Mn", "heat_of_solution_from_its_element_eV": -0.4, "chemical_potential_of_the_replaced_atom_for_that_heat_from_its_element_eV": -1.28, "heat_of_solution_at_saturation_eV": 0.08, "change_of_volume_Å3_per_solute_atom": -2.0, "solute_moment_μB": 3.6}, "structure": {"cell": {"a": 3.897, "c": 15.654}, "sites": [["Mn", "4e", 0, 0, 0.1243], ["Pd", "4c", 0, 0.5, 0], ["Pd", "4d", 0, 0.5, 0.25], ["Pd", "4e", 0, 0, 0.3749]], "relaxed_in": "r²SCAN", "starting_structure": "a measured one from the Crystallography Open Database"}, "ground_state": {"method": "r²SCAN", "program": "dft", "energy_above_hull_meV_per_atom": 0, "magnetic_order": "antiferromagnetic"}, "notes_on_the_results": {"notes": ["Its heat of solution on Mn is −0.40 eV, counted from ferromagnetic bcc Fe (space group Im-3m), so dissolving it gives off heat. That is for the growth of the host that favours the solute most, with a chemical potential, counted from the element at 0 K, of −1.28 eV for Mn, in equilibrium with solid Mn₃Pd₁₁ from our own calculations. The heat would be −0.02 eV on Pd1, 0.04 eV on Pd3 and 0.09 eV on Pd2, in the growth that favours each. So those differences needn't be site preferences. The Fe prefers the site of Mn to that of Pd1 by 0.42 eV where the host is grown poorest in Mn, and the site of Mn to that of Pd1 by 0.27 eV where it is poorest in Pd. At saturation the heat on Mn is 0.08 eV, with chemical potentials, counted from the elements at 0 K, of −0.38 eV for Fe and −1.17 eV for Mn, in equilibrium with solid MnPd₂ from the Materials Project and solid Fe₂Pd₇ (structure by analogy). That heat depends on how stable solid Fe₂Pd₇ really is, for which only a predicted structure was used. The higher the heat at saturation, the less dissolves. r²SCAN puts the magnetic metal Fe too low in energy beside many of its compounds, so a heat that is counted from it may be some tenths of an eV too high, above all where the solute loses its moment.", "With the Fe on Mn, relaxing moves the nearest atoms: 12 Pd by 0.02 Å inwards. The Fe stays on the site, and as nearest neighbours has 12 Pd at 2.72 to 2.75 Å. By the cell's stress and the host's bulk modulus, each atom of Fe would shrink the crystal by 2.0 Å³, or 13% of a mean atom's volume. The Fe has a moment of 3.60 μB. A real solute's may fluctuate or be screened, which this calculation can't show, and its size and heat depend on it. The cell has a net moment of 0.17 μB, against the solute's.", "On Pd1 the Fe would change the volume by −1.8 Å³, has a moment of 3.58 μB, and has 8 Pd at 2.67 Å and 4 Mn at 2.84 Å. On Pd3 it would change the volume by −1.2 Å³, has a moment of 3.52 μB, and has 8 Pd at 2.64 to 2.69 Å and 4 Mn at 2.85 Å. On Pd2 it would change the volume by −1.7 Å³, has a moment of 3.52 μB, and has 8 Pd at 2.67 to 2.70 Å and 4 Mn at 2.81 to 2.86 Å.", "No site between the atoms was calculated. Each cell was relaxed again after the Fe had been pushed 0.3 Å off its place, so that no symmetry could hold it. That gained no more than 0.02 eV. A lower form may still have been missed. Zero-point motion and the entropy of vibrations are left out."]}, "run_times": {"this_property": ["Choice of a supercell: 2 s on 16 vCPUs (AMD EPYC).", "r²SCAN single point (16 atoms, 700 k-points, spin-polarised): 3.2 min on 16 vCPUs (AMD EPYC).", "r²SCAN single point, 11 runs (spin-polarised): from 2.0 min (80 atoms, 18 k-points) to 17 min (80 atoms, 140 k-points) on 16 vCPUs (AMD EPYC), summing to 48 min.", "r²SCAN single point, 3 runs (80 atoms, 140 k-points, spin-polarised): 12 to 16 min each on 32 vCPUs (Intel Xeon), summing to 43 min.", "r²SCAN relaxation in a fixed cell, 12 runs (80 atoms, 18 k-points, spin-polarised): from 2.3 min (4 steps) to 12 min (6 steps) on 16 vCPUs (AMD EPYC), summing to 71 min.", "Together these used 56 vCPU-hours.", "Its runs, timed or not, include those on the perfect crystal, but not any shared ones behind its elements' energies and its competing phases."]}}